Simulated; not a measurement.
{"formula": "K6BrCl5", "space_group": "C2/m", "property": "spin–orbit splittings at the band edges", "method": {"name": "r²SCAN with spin–orbit coupling", "program": "dft", "known_error": "In our tests on 11 semiconductors with no atom heavier than tellurium, r²SCAN's split-off energies were typically 5% under the measured ones (in Carrier and Wei, arXiv:cond-mat/0403409), while its gaps are usually too narrow, and its spin splittings have had only one test against measurement (Sakano et al., arXiv:1205.3005)."}, "notes": ["The bands, and so the gap, were made self-consistent with spin–orbit coupling, with no atom moved.", "The crystal has an inversion, which with time reversal keeps every level twofold, so no band's spins are split.", "The remaining notes are on the crystal's structure and ground state.", "The gap of a halide in r²SCAN+rVV10 is typically 25 to 35% too narrow, by our tests."], "structure": {"cell": {"a": 7.701, "b": 13.336, "c": 7.697, "beta": 109.48}, "sites": [["K", "4i", 0.2565, 0, 0.7455], ["K", "8j", 0.2446, 0.3293, 0.7461], ["Br", "2a", 0, 0, 0], ["Cl", "2d", 0, 0.5, 0.5], ["Cl", "4g", 0, 0.3333, 0], ["Cl", "4h", 0, 0.1648, 0.5]], "relaxed_in": "r²SCAN+rVV10", "starting_structure": "a calculated one from the Alexandria database"}, "values": {"r²SCAN_gap_without_the_coupling_eV": 5.67, "r²SCAN_gap_with_the_coupling_eV": 5.56, "valence_top_at": "Γ", "conduction_bottom_at": "Γ", "valence_split_off_energy_eV": 0.3, "valence_spin_splitting_meV": 0, "valence_spin_splitting_coefficient_α_eV_Å": 0, "conduction_spin_splitting_meV": 0, "conduction_spin_splitting_coefficient_α_eV_Å": 0}, "ground_state": {"method": "r²SCAN+rVV10", "program": "dft", "energy_above_hull_meV_per_atom": 3, "magnetic_order": "none"}, "notes_on_the_results": {"notes": ["Without the coupling, the valence edge at Γ has three levels within 24 meV. With it, the second pair of levels there lies 17 meV lower than the first, and the third 313 meV lower. That fits one threefold level which the crystal field has split, with a split-off energy of 304 meV, though the levels' orbitals weren't examined.", "Without the coupling, the conduction edge isn't a threefold level that lies clear of the other bands, so it gets no split-off energy."]}, "run_times": {"this_property": ["r²SCAN single point, 2 runs (12 atoms): 8 s (3×3×3 k-mesh) and 14 s (5×5×5 k-mesh) on 4 vCPUs.", "r²SCAN single point with band energies (12 atoms, 3×3×3 k-mesh, bands at 80 k-points): 11 s on 16 vCPUs (Intel Xeon).", "r²SCAN single point with band energies (12 atoms, 3×3×3 k-mesh, bands at 5 k-points): 12 s on 4 vCPUs (Intel Xeon).", "r²SCAN+SOC single point with band energies (12 atoms, 3×3×3 k-mesh, with a search for the band edges over many further k-points): 7 s on 16 vCPUs (AMD EPYC).", "Together these used 7.1 vCPU-minutes."]}}